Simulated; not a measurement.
{"material": "amorphous Ga₀.₈Ti₀.₂O₁.₆ on GaN", "family": "amorphous insulators on GaN and silicon carbide", "design": {"channel": "GaN", "host": "Ga", "guest": "Ti", "share": 0.2, "nitrogen": 0}, "what": "one periodic stack of amorphous Ga₀.₈Ti₀.₂O₁.₆ and GaN(0001), with two interfaces", "formula": "Ga160Ti10H18N120O89", "method": "Quenched from the melt with the learned potential PET-MAD, and partly relaxed in r²SCAN with the channel's inner planes held. The barriers use this stack's line-up, HSE06 edges for the channel, and dielectric-dependent PBE0 edges for the vibrating glass. The channel is two mirrored halves, whose backs are capped with hydrogen and face each other across a gap.", "check_against_measurements": {"summary": "Barriers for holes were compared with 18 photoemission values from three groups, mostly of simple oxides on GaN. A change of insulator within one group's values was 0.63 eV off, against 1.03 eV for predicting no change, but among the metal oxides alone it was hardly better than predicting no change. Barriers for electrons failed the same check (1.6 eV off, no better than no change), and oxynitrides, the interface's own dipole and the other properties are unchecked.", "properties": {"barrier for holes": {"bar": "missed, with an error in a change of 0.63 eV, where 0.5 was allowed and predicting no change gives 1.03", "least_change_taken_as_resolved": "0.65 eV"}}, "failed": {"barrier for electrons": "an error in a change of 1.63 eV, against a bar of 0.50 and 1.60 for predicting no change"}}, "known_limit": "Against 12 measured cases on GaN and SiC, ten of this method's conduction edges were within about 0.8 eV, as often high as low. MgO's was about 3 eV too low, and that of an oxide of Al and Ti 1.5 eV too high. So a change in the barrier for electrons between insulators was no better than predicting none.", "caveats": ["By our own rule, a cell is partly crystallised if its cations' strongest Bragg peak is over half a perfect crystal's. Glassy ones have 0.15 to 0.4 of it, and some lie between.", "The hybrid's gaps of these glasses can miss those of real films by about 2 eV either way. Silica's is 9.9 eV against a measured 8.9 (Afanas'ev and Stesmans, 2000), and MgO's barriers on GaN are 2.3 eV for holes and 0.1 for electrons, against a measured 1.2 and 2.8 (Supardan and colleagues, 2019)."], "against_photoemission": "This very pair wasn't compared. In the check's Ga₂O₃ on GaN, the insulator's conduction edge over the channel's valence edge is 0.38 eV below one group's measured value, and the barrier for holes is within 0.1 eV of one group's measured value. This design may miss by another amount.", "quench_ps": 14.4, "partly_crystallised": false, "strongest_bragg_peak_of_the_cations": 0.203, "barriers_ev": {"electrons": 0.81, "holes": 1.05}, "r2scan_gap_at_one_k_point_ev": 2.081, "largest_force_left_ev_angstrom": 0.067, "structure_from_learned_potential": {"lattice_angstrom": [[9.567, 5.524, 0.0], [-9.567, 5.524, 0.0], [0.0, 0.0, 48.259]], "sites_fractional": [["Ga", 0.9935, 0.5003, 0.5803], ["Ga", 0.1654, 0.8352, 0.58], ["Ga", 0.0005, 0.0001, 0.5806], ["Ga", 0.166, 0.3343, 0.5807], ["Ga", 0.3275, 0.6652, 0.5802], ["Ga", 0.3331, 0.1657, 0.5797], ["Ga", 0.4963, 0.4996, 0.5826], ["Ga", 0.6635, 0.8304, 0.5819], ["Ga", 0.4998, 0.9988, 0.5828], ["Ga", 0.6639, 0.3334, 0.582], ["Ga", 0.8311, 0.6668, 0.5798], ["Ga", 0.8336, 0.1668, 0.5828], ["N", 0.1617, 0.6667, 0.5672], ["N", 0.3354, 0.9988, 0.5674], ["N", 0.1671, 0.1685, 0.5674], ["N", 0.331, 0.5002, 0.5677], ["N", 0.4978, 0.8323, 0.5687], ["N", 0.4988, 0.3347, 0.5682], ["N", 0.6622, 0.6655, 0.5679], ["N", 0.8311, 0.9987, 0.5688], ["N", 0.6669, 0.1667, 0.5691], ["N", 0.8267, 0.4976, 0.5671], ["N", 0.9985, 0.834, 0.5672], ["N", 0.998, 0.334, 0.5683], ["Ga", 0.1659, 0.6666, 0.5273], ["Ga", 0.3342, 0.9996, 0.5274], ["Ga", 0.1669, 0.1671, 0.5273], ["Ga", 0.3334, 0.4999, 0.5276], ["Ga", 0.5, 0.8336, 0.528], ["Ga", 0.5005, 0.3343, 0.5278], ["Ga", 0.6656, 0.6664, 0.5278], ["Ga", 0.8328, 0.9998, 0.5281], ["Ga", 0.6669, 0.1668, 0.5284], ["Ga", 0.8322, 0.4993, 0.5273], ["Ga", 0.9999, 0.8334, 0.5272], ["Ga", 0.9995, 0.3332, 0.5279], ["N", 0.0, 0.5, 0.5143], ["N", 0.1667, 0.8333, 0.5143], ["N", 0.0, 0.0, 0.5143], ["N", 0.1667, 0.3333, 0.5143], ["N", 0.3333, 0.6667, 0.5143], ["N", 0.3333, 0.1667, 0.5143], ["N", 0.5, 0.5, 0.5143], ["N", 0.6667, 0.8333, 0.5143], ["N", 0.5, 0.0, 0.5143], ["N", 0.6667, 0.3333, 0.5143], ["N", 0.8333, 0.6667, 0.5143], ["N", 0.8333, 0.1667, 0.5143], ["Ga", 0.0, 0.5, 0.4738], ["Ga", 0.1667, 0.8333, 0.4738], ["Ga", 0.0, 0.0, 0.4738], ["Ga", 0.1667, 0.3333, 0.4738], ["Ga", 0.3333, 0.6667, 0.4738], ["Ga", 0.3333, 0.1667, 0.4738], ["Ga", 0.5, 0.5, 0.4738], ["Ga", 0.6667, 0.8333, 0.4738], ["Ga", 0.5, 0.0, 0.4738], ["Ga", 0.6667, 0.3333, 0.4738], ["Ga", 0.8333, 0.6667, 0.4738], ["Ga", 0.8333, 0.1667, 0.4738], ["N", 0.1667, 0.6667, 0.4605], ["N", 0.3333, 1.0, 0.4605], ["N", 0.1667, 0.1667, 0.4605], ["N", 0.3333, 0.5, 0.4605], ["N", 0.5, 0.8333, 0.4605], ["N", 0.5, 0.3333, 0.4605], ["N", 0.6667, 0.6667, 0.4605], ["N", 0.8333, 1.0, 0.4605], ["N", 0.6667, 0.1667, 0.4605], ["N", 0.8333, 0.5, 0.4605], ["N", 0.0, 0.8333, 0.4605], ["N", 1.0, 0.3333, 0.4605], ["Ga", 0.1667, 0.6667, 0.4199], ["Ga", 0.3333, 1.0, 0.4199], ["Ga", 0.1667, 0.1667, 0.4199], ["Ga", 0.3333, 0.5, 0.4199], ["Ga", 0.5, 0.8333, 0.4199], ["Ga", 0.5, 0.3333, 0.4199], ["Ga", 0.6667, 0.6667, 0.4199], ["Ga", 0.8333, 1.0, 0.4199], ["Ga", 0.6667, 0.1667, 0.4199], ["Ga", 0.8333, 0.5, 0.4199], ["Ga", 0.0, 0.8333, 0.4199], ["Ga", 1.0, 0.3333, 0.4199], ["N", 0.0, 0.5, 0.4067], ["N", 0.1667, 0.8333, 0.4067], ["N", 0.0, 0.0, 0.4067], ["N", 0.1667, 0.3333, 0.4067], ["N", 0.3333, 0.6667, 0.4067], ["N", 0.3333, 0.1667, 0.4067], ["N", 0.5, 0.5, 0.4067], ["N", 0.6667, 0.8333, 0.4067], ["N", 0.5, 0.0, 0.4067], ["N", 0.6667, 0.3333, 0.4067], ["N", 0.8333, 0.6667, 0.4067], ["N", 0.8333, 0.1667, 0.4067], ["Ga", 0.0, 0.5, 0.3661], ["Ga", 0.1667, 0.8333, 0.3661], ["Ga", 0.0, 0.0, 0.3661], ["Ga", 0.1667, 0.3333, 0.3661], ["Ga", 0.3333, 0.6667, 0.3661], ["Ga", 0.3333, 0.1667, 0.3661], ["Ga", 0.5, 0.5, 0.3661], ["Ga", 0.6667, 0.8333, 0.3661], ["Ga", 0.5, 0.0, 0.3661], ["Ga", 0.6667, 0.3333, 0.3661], ["Ga", 0.8333, 0.6667, 0.3661], ["Ga", 0.8333, 0.1667, 0.3661], ["N", 0.1667, 0.6667, 0.3529], ["N", 0.3333, 1.0, 0.3529], ["N", 0.1667, 0.1667, 0.3529], ["N", 0.3333, 0.5, 0.3529], ["N", 0.5, 0.8333, 0.3529], ["N", 0.5, 0.3333, 0.3529], ["N", 0.6667, 0.6667, 0.3529], ["N", 0.8333, 1.0, 0.3529], ["N", 0.6667, 0.1667, 0.3529], ["N", 0.8333, 0.5, 0.3529], ["N", 0.0, 0.8333, 0.3529], ["N", 1.0, 0.3333, 0.3529], ["H", 0.3333, 1.0, 0.3317], ["H", 0.1667, 0.1667, 0.3317], ["H", 0.3333, 0.5, 0.3317], ["H", 0.5, 0.8333, 0.3317], ["H", 0.6667, 0.6667, 0.3317], ["H", 0.6667, 0.1667, 0.3317], ["H", 0.8333, 0.5, 0.3317], ["H", 0.0, 0.8333, 0.3317], ["H", 1.0, 0.3333, 0.3317], ["Ga", 0.9991, 0.4922, 0.0019], ["Ga", 0.1664, 0.8305, 0.9999], ["Ga", 0.0053, 0.997, 0.0001], ["Ga", 0.1661, 0.3278, 0.0007], ["Ga", 0.3317, 0.6623, 0.9982], ["Ga", 0.3377, 0.1712, 0.0012], ["Ga", 0.5032, 0.4959, 0.9979], ["Ga", 0.6647, 0.8264, 0.9972], ["Ga", 0.5011, 0.9979, 0.0064], ["Ga", 0.6721, 0.3352, 0.0013], ["Ga", 0.8366, 0.6654, 0.0004], ["Ga", 0.8341, 0.1612, 0.999], ["N", 0.1678, 0.6631, 0.0129], ["N", 0.3336, 0.9996, 0.0127], ["N", 0.1684, 0.1645, 0.0145], ["N", 0.3358, 0.498, 0.0117], ["N", 0.4973, 0.8288, 0.013], ["N", 0.5052, 0.3349, 0.0141], ["N", 0.6674, 0.6628, 0.0125], ["N", 0.8328, 0.9926, 0.0117], ["N", 0.668, 0.1648, 0.0135], ["N", 0.8379, 0.4999, 0.0144], ["N", 0.0024, 0.8306, 0.0141], ["N", 0.9999, 0.3275, 0.0142], ["Ga", 0.1673, 0.6662, 0.0535], ["Ga", 0.3318, 0.0, 0.0543], ["Ga", 0.1663, 0.1663, 0.0542], ["Ga", 0.3341, 0.4997, 0.0529], ["Ga", 0.4998, 0.8307, 0.054], ["Ga", 0.5009, 0.3346, 0.054], ["Ga", 0.6666, 0.6659, 0.053], ["Ga", 0.8332, 0.9985, 0.0527], ["Ga", 0.6687, 0.1681, 0.0545], ["Ga", 0.8343, 0.5008, 0.0543], ["Ga", 1.0, 0.833, 0.054], ["Ga", 0.0001, 0.3324, 0.0541], ["N", 0.0, 0.5, 0.0671], ["N", 0.1667, 0.8333, 0.0671], ["N", 0.0, 0.0, 0.0671], ["N", 0.1667, 0.3333, 0.0671], ["N", 0.3333, 0.6667, 0.0671], ["N", 0.3333, 0.1667, 0.0671], ["N", 0.5, 0.5, 0.0671], ["N", 0.6667, 0.8333, 0.0671], ["N", 0.5, 0.0, 0.0671], ["N", 0.6667, 0.3333, 0.0671], ["N", 0.8333, 0.6667, 0.0671], ["N", 0.8333, 0.1667, 0.0671], ["Ga", 0.0, 0.5, 0.1076], ["Ga", 0.1667, 0.8333, 0.1076], ["Ga", 0.0, 0.0, 0.1076], ["Ga", 0.1667, 0.3333, 0.1076], ["Ga", 0.3333, 0.6667, 0.1076], ["Ga", 0.3333, 0.1667, 0.1076], ["Ga", 0.5, 0.5, 0.1076], ["Ga", 0.6667, 0.8333, 0.1076], ["Ga", 0.5, 0.0, 0.1076], ["Ga", 0.6667, 0.3333, 0.1076], ["Ga", 0.8333, 0.6667, 0.1076], ["Ga", 0.8333, 0.1667, 0.1076], ["N", 0.1667, 0.6667, 0.1209], ["N", 0.3333, 1.0, 0.1209], ["N", 0.1667, 0.1667, 0.1209], ["N", 0.3333, 0.5, 0.1209], ["N", 0.5, 0.8333, 0.1209], ["N", 0.5, 0.3333, 0.1209], ["N", 0.6667, 0.6667, 0.1209], ["N", 0.8333, 1.0, 0.1209], ["N", 0.6667, 0.1667, 0.1209], ["N", 0.8333, 0.5, 0.1209], ["N", 0.0, 0.8333, 0.1209], ["N", 1.0, 0.3333, 0.1209], ["Ga", 0.1667, 0.6667, 0.1615], ["Ga", 0.3333, 1.0, 0.1615], ["Ga", 0.1667, 0.1667, 0.1615], ["Ga", 0.3333, 0.5, 0.1615], ["Ga", 0.5, 0.8333, 0.1615], ["Ga", 0.5, 0.3333, 0.1615], ["Ga", 0.6667, 0.6667, 0.1615], ["Ga", 0.8333, 1.0, 0.1615], ["Ga", 0.6667, 0.1667, 0.1615], ["Ga", 0.8333, 0.5, 0.1615], ["Ga", 0.0, 0.8333, 0.1615], ["Ga", 1.0, 0.3333, 0.1615], ["N", 0.0, 0.5, 0.1747], ["N", 0.1667, 0.8333, 0.1747], ["N", 0.0, 0.0, 0.1747], ["N", 0.1667, 0.3333, 0.1747], ["N", 0.3333, 0.6667, 0.1747], ["N", 0.3333, 0.1667, 0.1747], ["N", 0.5, 0.5, 0.1747], ["N", 0.6667, 0.8333, 0.1747], ["N", 0.5, 0.0, 0.1747], ["N", 0.6667, 0.3333, 0.1747], ["N", 0.8333, 0.6667, 0.1747], ["N", 0.8333, 0.1667, 0.1747], ["Ga", 0.0, 0.5, 0.2153], ["Ga", 0.1667, 0.8333, 0.2153], ["Ga", 0.0, 0.0, 0.2153], ["Ga", 0.1667, 0.3333, 0.2153], ["Ga", 0.3333, 0.6667, 0.2153], ["Ga", 0.3333, 0.1667, 0.2153], ["Ga", 0.5, 0.5, 0.2153], ["Ga", 0.6667, 0.8333, 0.2153], ["Ga", 0.5, 0.0, 0.2153], ["Ga", 0.6667, 0.3333, 0.2153], ["Ga", 0.8333, 0.6667, 0.2153], ["Ga", 0.8333, 0.1667, 0.2153], ["N", 0.1667, 0.6667, 0.2285], ["N", 0.3333, 1.0, 0.2285], ["N", 0.1667, 0.1667, 0.2285], ["N", 0.3333, 0.5, 0.2285], ["N", 0.5, 0.8333, 0.2285], ["N", 0.5, 0.3333, 0.2285], ["N", 0.6667, 0.6667, 0.2285], ["N", 0.8333, 1.0, 0.2285], ["N", 0.6667, 0.1667, 0.2285], ["N", 0.8333, 0.5, 0.2285], ["N", 0.0, 0.8333, 0.2285], ["N", 1.0, 0.3333, 0.2285], ["H", 0.3333, 1.0, 0.2497], ["H", 0.1667, 0.1667, 0.2497], ["H", 0.3333, 0.5, 0.2497], ["H", 0.5, 0.8333, 0.2497], ["H", 0.6667, 0.6667, 0.2497], ["H", 0.6667, 0.1667, 0.2497], ["H", 0.8333, 0.5, 0.2497], ["H", 0.0, 0.8333, 0.2497], ["H", 1.0, 0.3333, 0.2497], ["O", 0.695, 0.4567, 0.9169], ["Ti", 0.7573, 0.5663, 0.7318], ["O", 0.463, 0.1817, 0.9211], ["O", 0.6532, 0.8176, 0.6209], ["O", 0.9227, 0.0562, 0.707], ["O", 0.9401, 0.6111, 0.8165], ["Ga", 0.6363, 0.0409, 0.7299], ["Ga", 0.2459, 0.1523, 0.7734], ["O", 0.4662, 0.281, 0.6645], ["Ga", 0.9496, 0.4646, 0.8342], ["O", 0.759, 0.7308, 0.8166], ["O", 0.2786, 0.4822, 0.7696], ["O", 0.8794, 0.8564, 0.6659], ["O", 0.6923, 0.5529, 0.6604], ["O", 0.2542, 0.0249, 0.8761], ["O", 0.1175, 0.1905, 0.791], ["O", 0.3708, 0.3023, 0.7505], ["O", 0.9858, 0.2485, 0.668], ["O", 0.9754, 0.8864, 0.9126], ["O", 0.6276, 0.1655, 0.6666], ["O", 0.6386, 0.8738, 0.724], ["O", 0.2282, 0.9067, 0.8212], ["O", 0.4395, 0.3779, 0.8903], ["Ga", 0.1247, 0.3674, 0.7874], ["O", 0.1631, 0.3322, 0.6195], ["O", 0.781, 0.2076, 0.7149], ["Ga", 0.1486, 0.6449, 0.9463], ["O", 0.1308, 0.6259, 0.8511], ["Ga", 0.6823, 0.2143, 0.8461], ["Ga", 0.8112, 0.2086, 0.6543], ["O", 0.5543, 0.2501, 0.865], ["O", 0.1502, 0.1211, 0.6623], ["O", 0.5699, 0.7689, 0.7834], ["O", 0.0134, 0.6415, 0.9233], ["O", 0.023, 0.1114, 0.8676], ["O", 0.1576, 0.2642, 0.7178], ["O", 0.8852, 0.9476, 0.7607], ["Ga", 0.2406, 0.5461, 0.8438], ["O", 0.0318, 0.3407, 0.9108], ["O", 0.9854, 0.8182, 0.8575], ["Ga", 0.1845, 0.164, 0.9475], ["Ga", 0.5639, 0.642, 0.8098], ["O", 0.162, 0.563, 0.662], ["Ga", 0.0879, 0.7585, 0.8373], ["O", 0.1426, 0.9717, 0.7637], ["O", 0.721, 0.404, 0.7672], ["O", 0.2898, 0.6524, 0.6177], ["Ga", 0.5632, 0.7132, 0.7464], ["O", 0.4665, 0.5033, 0.6196], ["Ga", 0.5013, 0.4519, 0.6536], ["O", 0.431, 0.8146, 0.6704], ["O", 0.6561, 0.3311, 0.6209], ["Ga", 0.984, 0.301, 0.9461], ["O", 0.093, 0.4223, 0.8211], ["Ga", 0.437, 0.6615, 0.6863], ["O", 0.0618, 0.9933, 0.964], ["Ga", 0.9508, 0.767, 0.6887], ["O", 0.0847, 0.9251, 0.7101], ["Ga", 0.2603, 0.4975, 0.6389], ["O", 0.5883, 0.4886, 0.8012], ["Ga", 0.6863, 0.4314, 0.8793], ["O", 0.6873, 0.3706, 0.9642], ["Ti", 0.3921, 0.1869, 0.8892], ["O", 0.8135, 0.7584, 0.7167], ["Ga", 0.8235, 0.5154, 0.6405], ["O", 0.2024, 0.1858, 0.9099], ["O", 0.8645, 0.6744, 0.9625], ["O", 0.0333, 0.0189, 0.6181], ["O", 0.4731, 0.6352, 0.9066], ["O", 0.5569, 0.0512, 0.8243], ["Ga", 0.9232, 0.0914, 0.7829], ["O", 0.8237, 0.4087, 0.8631], ["Ga", 0.1222, 0.2757, 0.8905], ["Ga", 0.7325, 0.7266, 0.6425], ["O", 0.8196, 0.6628, 0.6173], ["O", 0.1701, 0.8126, 0.9617], ["O", 0.4728, 0.0168, 0.7165], ["Ga", 0.7076, 0.3046, 0.6945], ["Ti", 0.5008, 0.178, 0.6417], ["O", 0.3443, 0.1409, 0.6171], ["Ga", 0.9767, 0.2531, 0.7072], ["O", 0.8513, 0.3999, 0.6682], ["O", 0.0509, 0.4401, 0.7152], ["Ti", 0.3911, 0.007, 0.8048], ["O", 0.5239, 0.0086, 0.6213], ["Ga", 0.7852, 0.2806, 0.7773], ["O", 0.9754, 0.5233, 0.6176], ["Ga", 0.6043, 0.9531, 0.7953], ["Ti", 0.9754, 0.8648, 0.7475], ["Ga", 0.8418, 0.5175, 0.9419], ["O", 0.6082, 0.5731, 0.749], ["O", 0.7463, 0.8696, 0.8652], ["O", 0.1353, 0.2909, 0.9629], ["Ti", 0.3489, 0.9046, 0.6911], ["O", 0.9477, 0.2684, 0.7705], ["Ti", 0.8398, 0.0403, 0.8519], ["Ga", 0.5774, 0.9048, 0.6433], ["O", 0.3546, 0.2167, 0.9644], ["Ga", 0.0176, 0.8195, 0.9423], ["O", 0.8846, 0.6854, 0.7636], ["O", 0.7966, 0.0255, 0.812], ["O", 0.3169, 0.9964, 0.6632], ["Ga", 0.1092, 0.0964, 0.6989], ["O", 0.6552, 0.5737, 0.8662], ["O", 0.1663, 0.8409, 0.6185], ["O", 0.2536, 0.4344, 0.8709], ["Ga", 0.5328, 0.3436, 0.9428], ["O", 0.8627, 0.165, 0.6206], ["O", 0.8286, 0.17, 0.9621], ["Ga", 0.486, 0.6458, 0.9441], ["O", 0.5019, 0.4939, 0.9585], ["O", 0.7981, 0.3097, 0.8149], ["O", 0.413, 0.1792, 0.7901], ["Ga", 0.0353, 0.1669, 0.6388], ["Ga", 0.7923, 0.6014, 0.7965], ["O", 0.2091, 0.7435, 0.7047], ["O", 0.6784, 0.0913, 0.767], ["O", 0.6139, 0.7989, 0.9616], ["Ga", 0.133, 0.6724, 0.6349], ["Ga", 0.7964, 0.7434, 0.8543], ["O", 0.31, 0.6418, 0.9585], ["O", 0.7674, 0.1339, 0.8654], ["Ti", 0.4606, 0.5352, 0.8773], ["O", 0.4187, 0.8986, 0.7827], ["O", 0.4354, 0.6114, 0.8379], ["O", 0.6488, 0.4008, 0.7145], ["Ga", 0.0734, 0.976, 0.8829], ["O", 0.7298, 0.0042, 0.6672], ["O", 0.6169, 0.7339, 0.674], ["O", 0.0022, 0.6779, 0.6619], ["Ga", 0.5316, 0.3625, 0.7718], ["Ti", 0.769, 0.8966, 0.6921], ["O", 0.9239, 0.6083, 0.7116], ["O", 0.9973, 0.4753, 0.9626], ["Ga", 0.3011, 0.4171, 0.7362], ["Ga", 0.1858, 0.0062, 0.6373], ["O", 0.3636, 0.4897, 0.6686], ["Ti", 0.0591, 0.572, 0.6933], ["O", 0.4088, 0.6024, 0.7224]]}, "structure_after_r2scan": {"lattice_angstrom": [[9.567, 5.524, 0.0], [-9.567, 5.524, 0.0], [0.0, 0.0, 48.259]], "sites_fractional": [["Ga", 0.9949, 0.5018, 0.5805], ["Ga", 0.1667, 0.8364, 0.5803], ["Ga", 0.002, 0.0015, 0.5808], ["Ga", 0.167, 0.3353, 0.5809], ["Ga", 0.3288, 0.6664, 0.5801], ["Ga", 0.3347, 0.167, 0.5798], ["Ga", 0.4965, 0.5004, 0.5825], ["Ga", 0.6653, 0.8315, 0.5821], ["Ga", 0.5016, 0.0001, 0.5828], ["Ga", 0.6651, 0.3345, 0.5821], ["Ga", 0.8325, 0.6682, 0.58], ["Ga", 0.835, 0.168, 0.583], ["N", 0.1629, 0.6681, 0.5673], ["N", 0.3367, 0.9999, 0.5676], ["N", 0.1687, 0.1698, 0.5676], ["N", 0.3317, 0.5012, 0.5677], ["N", 0.4996, 0.8335, 0.5689], ["N", 0.5001, 0.3359, 0.5684], ["N", 0.6633, 0.6663, 0.5681], ["N", 0.8326, 0.9998, 0.569], ["N", 0.6683, 0.168, 0.5692], ["N", 0.8281, 0.499, 0.5674], ["N", 0.0001, 0.8355, 0.5674], ["N", 0.9991, 0.3353, 0.5685], ["Ga", 0.166, 0.6669, 0.5273], ["Ga", 0.3343, 0.9997, 0.5275], ["Ga", 0.1671, 0.1673, 0.5274], ["Ga", 0.3333, 0.5, 0.5276], ["Ga", 0.5003, 0.8339, 0.5281], ["Ga", 0.5006, 0.3344, 0.5279], ["Ga", 0.6657, 0.6665, 0.5279], ["Ga", 0.8331, 0.0, 0.5282], ["Ga", 0.6671, 0.167, 0.5284], ["Ga", 0.8322, 0.4995, 0.5274], ["Ga", 0.0001, 0.8337, 0.5273], ["Ga", 0.9997, 0.3334, 0.528], ["N", 0.0, 0.5, 0.5143], ["N", 0.1667, 0.8333, 0.5143], ["N", 0.0, 0.0, 0.5143], ["N", 0.1667, 0.3333, 0.5143], ["N", 0.3333, 0.6667, 0.5143], ["N", 0.3333, 0.1667, 0.5143], ["N", 0.5, 0.5, 0.5143], ["N", 0.6667, 0.8333, 0.5143], ["N", 0.5, 0.0, 0.5143], ["N", 0.6667, 0.3333, 0.5143], ["N", 0.8333, 0.6667, 0.5143], ["N", 0.8333, 0.1667, 0.5143], ["Ga", 0.0, 0.5, 0.4738], ["Ga", 0.1667, 0.8333, 0.4738], ["Ga", 0.0, 0.0, 0.4738], ["Ga", 0.1667, 0.3333, 0.4738], ["Ga", 0.3333, 0.6667, 0.4738], ["Ga", 0.3333, 0.1667, 0.4738], ["Ga", 0.5, 0.5, 0.4738], ["Ga", 0.6667, 0.8333, 0.4738], ["Ga", 0.5, 0.0, 0.4738], ["Ga", 0.6667, 0.3333, 0.4738], ["Ga", 0.8333, 0.6667, 0.4738], ["Ga", 0.8333, 0.1667, 0.4738], ["N", 0.1667, 0.6667, 0.4605], ["N", 0.3333, 1.0, 0.4605], ["N", 0.1667, 0.1667, 0.4605], ["N", 0.3333, 0.5, 0.4605], ["N", 0.5, 0.8333, 0.4605], ["N", 0.5, 0.3333, 0.4605], ["N", 0.6667, 0.6667, 0.4605], ["N", 0.8333, 1.0, 0.4605], ["N", 0.6667, 0.1667, 0.4605], ["N", 0.8333, 0.5, 0.4605], ["N", 0.0, 0.8333, 0.4605], ["N", 1.0, 0.3333, 0.4605], ["Ga", 0.1667, 0.6667, 0.4199], ["Ga", 0.3333, 1.0, 0.4199], ["Ga", 0.1667, 0.1667, 0.4199], ["Ga", 0.3333, 0.5, 0.4199], ["Ga", 0.5, 0.8333, 0.4199], ["Ga", 0.5, 0.3333, 0.4199], ["Ga", 0.6667, 0.6667, 0.4199], ["Ga", 0.8333, 1.0, 0.4199], ["Ga", 0.6667, 0.1667, 0.4199], ["Ga", 0.8333, 0.5, 0.4199], ["Ga", 0.0, 0.8333, 0.4199], ["Ga", 1.0, 0.3333, 0.4199], ["N", 0.0, 0.5, 0.4067], ["N", 0.1667, 0.8333, 0.4067], ["N", 0.0, 0.0, 0.4067], ["N", 0.1667, 0.3333, 0.4067], ["N", 0.3333, 0.6667, 0.4067], ["N", 0.3333, 0.1667, 0.4067], ["N", 0.5, 0.5, 0.4067], ["N", 0.6667, 0.8333, 0.4067], ["N", 0.5, 0.0, 0.4067], ["N", 0.6667, 0.3333, 0.4067], ["N", 0.8333, 0.6667, 0.4067], ["N", 0.8333, 0.1667, 0.4067], ["Ga", 0.0, 0.5, 0.3661], ["Ga", 0.1667, 0.8333, 0.3661], ["Ga", 0.0, 0.0, 0.3661], ["Ga", 0.1667, 0.3333, 0.3661], ["Ga", 0.3333, 0.6667, 0.3661], ["Ga", 0.3333, 0.1667, 0.3661], ["Ga", 0.5, 0.5, 0.3661], ["Ga", 0.6667, 0.8333, 0.3661], ["Ga", 0.5, 0.0, 0.3661], ["Ga", 0.6667, 0.3333, 0.3661], ["Ga", 0.8333, 0.6667, 0.3661], ["Ga", 0.8333, 0.1667, 0.3661], ["N", 0.1667, 0.6667, 0.3529], ["N", 0.3333, 1.0, 0.3529], ["N", 0.1667, 0.1667, 0.3529], ["N", 0.3333, 0.5, 0.3529], ["N", 0.5, 0.8333, 0.3529], ["N", 0.5, 0.3333, 0.3529], ["N", 0.6667, 0.6667, 0.3529], ["N", 0.8333, 1.0, 0.3529], ["N", 0.6667, 0.1667, 0.3529], ["N", 0.8333, 0.5, 0.3529], ["N", 0.0, 0.8333, 0.3529], ["N", 1.0, 0.3333, 0.3529], ["H", 0.3333, 1.0, 0.3317], ["H", 0.1667, 0.1667, 0.3317], ["H", 0.3333, 0.5, 0.3317], ["H", 0.5, 0.8333, 0.3317], ["H", 0.6667, 0.6667, 0.3317], ["H", 0.6667, 0.1667, 0.3317], ["H", 0.8333, 0.5, 0.3317], ["H", 0.0, 0.8333, 0.3317], ["H", 1.0, 0.3333, 0.3317], ["Ga", 0.9986, 0.4939, 0.002], ["Ga", 0.166, 0.8319, 0.0001], ["Ga", 0.0054, 0.9989, 0.0002], ["Ga", 0.1654, 0.3293, 0.0006], ["Ga", 0.331, 0.664, 0.9982], ["Ga", 0.3371, 0.1729, 0.0008], ["Ga", 0.5023, 0.4979, 0.9977], ["Ga", 0.6641, 0.8282, 0.9975], ["Ga", 0.5009, 0.9993, 0.006], ["Ga", 0.6714, 0.3373, 0.0009], ["Ga", 0.8361, 0.6674, 0.0004], ["Ga", 0.8335, 0.1628, 0.9989], ["N", 0.1675, 0.6646, 0.013], ["N", 0.3336, 0.0014, 0.0126], ["N", 0.1687, 0.1665, 0.0145], ["N", 0.3351, 0.4996, 0.0118], ["N", 0.4966, 0.8301, 0.0131], ["N", 0.5046, 0.3365, 0.0139], ["N", 0.6669, 0.6641, 0.0125], ["N", 0.8328, 0.9945, 0.0118], ["N", 0.6676, 0.1669, 0.0133], ["N", 0.8374, 0.5015, 0.0143], ["N", 0.0023, 0.8323, 0.0142], ["N", 0.9996, 0.3291, 0.0143], ["Ga", 0.1672, 0.6664, 0.0536], ["Ga", 0.3319, 0.0004, 0.0542], ["Ga", 0.1664, 0.1667, 0.0542], ["Ga", 0.334, 0.4998, 0.0529], ["Ga", 0.4996, 0.831, 0.054], ["Ga", 0.5008, 0.3348, 0.0538], ["Ga", 0.6665, 0.666, 0.053], ["Ga", 0.8332, 0.9988, 0.0528], ["Ga", 0.6685, 0.1684, 0.0543], ["Ga", 0.8341, 0.501, 0.0542], ["Ga", 0.9998, 0.8331, 0.054], ["Ga", 0.0002, 0.3326, 0.0541], ["N", 0.0, 0.5, 0.0671], ["N", 0.1667, 0.8333, 0.0671], ["N", 0.0, 0.0, 0.0671], ["N", 0.1667, 0.3333, 0.0671], ["N", 0.3333, 0.6667, 0.0671], ["N", 0.3333, 0.1667, 0.0671], ["N", 0.5, 0.5, 0.0671], ["N", 0.6667, 0.8333, 0.0671], ["N", 0.5, 0.0, 0.0671], ["N", 0.6667, 0.3333, 0.0671], ["N", 0.8333, 0.6667, 0.0671], ["N", 0.8333, 0.1667, 0.0671], ["Ga", 0.0, 0.5, 0.1076], ["Ga", 0.1667, 0.8333, 0.1076], ["Ga", 0.0, 0.0, 0.1076], ["Ga", 0.1667, 0.3333, 0.1076], ["Ga", 0.3333, 0.6667, 0.1076], ["Ga", 0.3333, 0.1667, 0.1076], ["Ga", 0.5, 0.5, 0.1076], ["Ga", 0.6667, 0.8333, 0.1076], ["Ga", 0.5, 0.0, 0.1076], ["Ga", 0.6667, 0.3333, 0.1076], ["Ga", 0.8333, 0.6667, 0.1076], ["Ga", 0.8333, 0.1667, 0.1076], ["N", 0.1667, 0.6667, 0.1209], ["N", 0.3333, 1.0, 0.1209], ["N", 0.1667, 0.1667, 0.1209], ["N", 0.3333, 0.5, 0.1209], ["N", 0.5, 0.8333, 0.1209], ["N", 0.5, 0.3333, 0.1209], ["N", 0.6667, 0.6667, 0.1209], ["N", 0.8333, 1.0, 0.1209], ["N", 0.6667, 0.1667, 0.1209], ["N", 0.8333, 0.5, 0.1209], ["N", 0.0, 0.8333, 0.1209], ["N", 1.0, 0.3333, 0.1209], ["Ga", 0.1667, 0.6667, 0.1615], ["Ga", 0.3333, 1.0, 0.1615], ["Ga", 0.1667, 0.1667, 0.1615], ["Ga", 0.3333, 0.5, 0.1615], ["Ga", 0.5, 0.8333, 0.1615], ["Ga", 0.5, 0.3333, 0.1615], ["Ga", 0.6667, 0.6667, 0.1615], ["Ga", 0.8333, 1.0, 0.1615], ["Ga", 0.6667, 0.1667, 0.1615], ["Ga", 0.8333, 0.5, 0.1615], ["Ga", 0.0, 0.8333, 0.1615], ["Ga", 1.0, 0.3333, 0.1615], ["N", 0.0, 0.5, 0.1747], ["N", 0.1667, 0.8333, 0.1747], ["N", 0.0, 0.0, 0.1747], ["N", 0.1667, 0.3333, 0.1747], ["N", 0.3333, 0.6667, 0.1747], ["N", 0.3333, 0.1667, 0.1747], ["N", 0.5, 0.5, 0.1747], ["N", 0.6667, 0.8333, 0.1747], ["N", 0.5, 0.0, 0.1747], ["N", 0.6667, 0.3333, 0.1747], ["N", 0.8333, 0.6667, 0.1747], ["N", 0.8333, 0.1667, 0.1747], ["Ga", 0.0, 0.5, 0.2153], ["Ga", 0.1667, 0.8333, 0.2153], ["Ga", 0.0, 0.0, 0.2153], ["Ga", 0.1667, 0.3333, 0.2153], ["Ga", 0.3333, 0.6667, 0.2153], ["Ga", 0.3333, 0.1667, 0.2153], ["Ga", 0.5, 0.5, 0.2153], ["Ga", 0.6667, 0.8333, 0.2153], ["Ga", 0.5, 0.0, 0.2153], ["Ga", 0.6667, 0.3333, 0.2153], ["Ga", 0.8333, 0.6667, 0.2153], ["Ga", 0.8333, 0.1667, 0.2153], ["N", 0.1667, 0.6667, 0.2285], ["N", 0.3333, 1.0, 0.2285], ["N", 0.1667, 0.1667, 0.2285], ["N", 0.3333, 0.5, 0.2285], ["N", 0.5, 0.8333, 0.2285], ["N", 0.5, 0.3333, 0.2285], ["N", 0.6667, 0.6667, 0.2285], ["N", 0.8333, 1.0, 0.2285], ["N", 0.6667, 0.1667, 0.2285], ["N", 0.8333, 0.5, 0.2285], ["N", 0.0, 0.8333, 0.2285], ["N", 1.0, 0.3333, 0.2285], ["H", 0.3333, 1.0, 0.2497], ["H", 0.1667, 0.1667, 0.2497], ["H", 0.3333, 0.5, 0.2497], ["H", 0.5, 0.8333, 0.2497], ["H", 0.6667, 0.6667, 0.2497], ["H", 0.6667, 0.1667, 0.2497], ["H", 0.8333, 0.5, 0.2497], ["H", 0.0, 0.8333, 0.2497], ["H", 1.0, 0.3333, 0.2497], ["O", 0.6927, 0.4677, 0.9168], ["Ti", 0.7644, 0.5733, 0.7326], ["O", 0.4656, 0.1896, 0.9205], ["O", 0.6569, 0.8195, 0.6213], ["O", 0.9262, 0.0612, 0.7076], ["O", 0.9384, 0.624, 0.8178], ["Ga", 0.6411, 0.0484, 0.7303], ["Ga", 0.2477, 0.1678, 0.7747], ["O", 0.4726, 0.2854, 0.665], ["Ga", 0.9486, 0.4766, 0.8347], ["O", 0.7604, 0.7463, 0.8171], ["O", 0.2727, 0.4945, 0.7696], ["O", 0.8837, 0.8599, 0.6667], ["O", 0.6947, 0.5563, 0.6602], ["O", 0.2568, 0.0396, 0.8754], ["O", 0.1167, 0.2031, 0.7924], ["O", 0.3709, 0.3183, 0.752], ["O", 0.9882, 0.2517, 0.6682], ["O", 0.9821, 0.8974, 0.9129], ["O", 0.6313, 0.1696, 0.667], ["O", 0.6437, 0.8814, 0.7247], ["O", 0.2256, 0.9206, 0.8215], ["O", 0.4377, 0.3894, 0.8912], ["Ga", 0.1216, 0.3786, 0.7881], ["O", 0.164, 0.3347, 0.6198], ["O", 0.7849, 0.2146, 0.7153], ["Ga", 0.1465, 0.6473, 0.9463], ["O", 0.1332, 0.6409, 0.8517], ["Ga", 0.6811, 0.225, 0.8462], ["Ga", 0.8143, 0.2122, 0.6545], ["O", 0.5547, 0.2663, 0.8645], ["O", 0.1534, 0.1243, 0.6628], ["O", 0.5679, 0.7785, 0.784], ["O", 0.0111, 0.6456, 0.9235], ["O", 0.0231, 0.1233, 0.8676], ["O", 0.16, 0.2712, 0.7181], ["O", 0.8826, 0.9566, 0.7616], ["Ga", 0.2403, 0.5589, 0.8443], ["O", 0.0285, 0.3459, 0.9111], ["O", 0.9859, 0.8328, 0.8579], ["Ga", 0.1823, 0.1672, 0.9472], ["Ga", 0.5651, 0.6549, 0.8107], ["O", 0.1652, 0.5651, 0.6622], ["Ga", 0.0884, 0.7716, 0.8379], ["O", 0.1434, 0.9878, 0.7648], ["O", 0.7229, 0.4168, 0.7679], ["O", 0.2922, 0.6542, 0.6177], ["Ga", 0.5681, 0.7211, 0.747], ["O", 0.4636, 0.502, 0.6197], ["Ga", 0.5041, 0.4543, 0.6535], ["O", 0.4356, 0.8167, 0.6702], ["O", 0.6581, 0.3332, 0.621], ["Ga", 0.9815, 0.3043, 0.9463], ["O", 0.0916, 0.4341, 0.822], ["Ga", 0.4419, 0.6647, 0.6865], ["O", 0.0614, 0.9969, 0.9642], ["Ga", 0.958, 0.7739, 0.6897], ["O", 0.0869, 0.9319, 0.7114], ["Ga", 0.2663, 0.5008, 0.6388], ["O", 0.5901, 0.5018, 0.8026], ["Ga", 0.6882, 0.4456, 0.8791], ["O", 0.6855, 0.3769, 0.9639], ["Ti", 0.3947, 0.1997, 0.8888], ["O", 0.8171, 0.7636, 0.7176], ["Ga", 0.8281, 0.5206, 0.6407], ["O", 0.1994, 0.1926, 0.9098], ["O", 0.8638, 0.6801, 0.9626], ["O", 0.0372, 0.0225, 0.6183], ["O", 0.4728, 0.648, 0.9068], ["O", 0.5556, 0.062, 0.8247], ["Ga", 0.9228, 0.101, 0.7839], ["O", 0.8253, 0.4206, 0.864], ["Ga", 0.1223, 0.2861, 0.8904], ["Ga", 0.7393, 0.7319, 0.643], ["O", 0.8251, 0.6684, 0.6175], ["O", 0.1683, 0.814, 0.962], ["O", 0.4777, 0.0208, 0.7164], ["Ga", 0.7097, 0.31, 0.6946], ["Ti", 0.5037, 0.1806, 0.642], ["O", 0.348, 0.1445, 0.6174], ["Ga", 0.9795, 0.2581, 0.7074], ["O", 0.8546, 0.405, 0.6686], ["O", 0.056, 0.4456, 0.7152], ["Ti", 0.3896, 0.0196, 0.8052], ["O", 0.5275, 0.011, 0.6213], ["Ga", 0.7827, 0.29, 0.7778], ["O", 0.9784, 0.5277, 0.6178], ["Ga", 0.6012, 0.9629, 0.7957], ["Ti", 0.9774, 0.8774, 0.7485], ["Ga", 0.8383, 0.5235, 0.9416], ["O", 0.6143, 0.5819, 0.7504], ["O", 0.7448, 0.8823, 0.8659], ["O", 0.1328, 0.2932, 0.9629], ["Ti", 0.356, 0.9085, 0.6907], ["O", 0.945, 0.2777, 0.7716], ["Ti", 0.8383, 0.0527, 0.8523], ["Ga", 0.5824, 0.9088, 0.6433], ["O", 0.3527, 0.2196, 0.964], ["Ga", 0.0179, 0.8244, 0.9423], ["O", 0.8906, 0.6987, 0.7647], ["O", 0.7945, 0.0364, 0.8129], ["O", 0.3224, 0.0008, 0.6632], ["Ga", 0.1129, 0.1026, 0.6995], ["O", 0.6549, 0.5873, 0.8667], ["O", 0.1694, 0.8439, 0.6189], ["O", 0.2527, 0.4463, 0.8714], ["Ga", 0.5311, 0.3504, 0.9422], ["O", 0.8638, 0.1664, 0.6209], ["O", 0.8257, 0.1735, 0.9621], ["Ga", 0.4838, 0.6516, 0.9441], ["O", 0.4991, 0.4984, 0.9585], ["O", 0.7967, 0.3217, 0.8154], ["O", 0.4152, 0.194, 0.791], ["Ga", 0.0384, 0.1697, 0.6393], ["Ga", 0.7939, 0.6166, 0.7971], ["O", 0.2128, 0.7498, 0.7041], ["O", 0.6764, 0.1007, 0.7675], ["O", 0.6132, 0.8026, 0.9619], ["Ga", 0.1368, 0.6752, 0.6352], ["Ga", 0.797, 0.7579, 0.8548], ["O", 0.3087, 0.6457, 0.9586], ["O", 0.7655, 0.1457, 0.8661], ["Ti", 0.4601, 0.5469, 0.8776], ["O", 0.416, 0.9094, 0.7834], ["O", 0.4351, 0.6222, 0.8388], ["O", 0.6554, 0.4097, 0.7147], ["Ga", 0.0761, 0.9908, 0.8829], ["O", 0.7329, 0.0071, 0.6676], ["O", 0.6227, 0.7375, 0.675], ["O", 0.0054, 0.6814, 0.6625], ["Ga", 0.5341, 0.3804, 0.7725], ["Ti", 0.7722, 0.9006, 0.6927], ["O", 0.9293, 0.6154, 0.7125], ["O", 0.9981, 0.4787, 0.9629], ["Ga", 0.2977, 0.4273, 0.7367], ["Ga", 0.1893, 0.0099, 0.6377], ["O", 0.3682, 0.4932, 0.6689], ["Ti", 0.0633, 0.577, 0.6932], ["O", 0.4142, 0.6099, 0.7229]]}, "definitions": "The barrier for holes is the channel's valence edge less the insulator's, and that for electrons is the insulator's conduction edge less the channel's. By our own rule, the glass's valence edge passes over one filled level for every 20 anions, which in oxides usually puts it 0.2 to 0.7 eV under the highest, and with nitrogen can put it further. Its conduction edge passes over up to as many empty levels that are spread over fewer than ten atoms.", "run_times": ["r²SCAN and HSE06 on the channel's crystal (4 atoms): 11 s on 16 vCPUs (Intel Xeon).", "melt, quench and vibrations of the glass with PET-MAD, 6 runs (117 atoms): 940 to 2,335 s each on 4 vCPUs (AMD EPYC, Intel Xeon).", "r²SCAN relaxation of the glass in the DFT code, 6 runs (117 atoms): 275 to 607 s each on 16 vCPUs (Intel Xeon).", "levels of the glass in the DFT code, once with HSE06 and twice with dielectric-dependent PBE0, 6 runs (117 atoms): 354 to 518 s each on 16 vCPUs (AMD EPYC, Intel Xeon).", "melt and quench of the insulator on the channel with PET-MAD, 10 runs (307 atoms): 1,610 to 1,977 s each on 16 vCPUs (AMD EPYC).", "r²SCAN relaxation of the stack in the DFT code, 10 runs (397 atoms): 468 to 921 s each on 16 vCPUs (AMD EPYC, Intel Xeon)."]}